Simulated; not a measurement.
{"formula": "CdSb2", "space_group": "I4_122", "property": "surface energy and band edges", "of": {"face": "(2 1 1)", "terminations": ["Sb, with Cd at 0.89 Å beneath it as cut", "Cd, with Sb at 0.25 Å beneath it as cut"]}, "method": {"name": "r²SCAN+rVV10 on a slab, with HSE06 for the band edges that are marked so", "program": "dft", "known_error": "We haven't tested such a face's values against measurement."}, "notes": ["The surface stress is rough: in our test on one face of a metal, it went from 0.8 to 1.9 N/m with the mesh and the thickness.", "The cut breaks 4.9 Cd–Sb (2.90 Å) and 1.6 Sb–Sb (2.83 Å) bonds per nm², for the two new faces together.", "The slab's two sides differ, so its energy and stress are their means, and any pair of numbers is in the order of the terminations.", "The slab is bare and stoichiometric. A learned potential (PET-OMat) chose its cut and starting positions, from which r²SCAN+rVV10 relaxed it, with its middle held. A reconstruction may have been missed.", "The values leave out spin–orbit coupling."], "caution": "Some of these results are doubtful; see the notes after them.", "structure": {"cell": {"a": 8.652, "c": 5.04}, "sites": [["Cd", "4a", 0, 0, 0], ["Sb", "8f", 0.4569, 0.25, 0.125]], "relaxed_in": "r²SCAN+rVV10", "starting_structure": "a calculated one from the Alexandria database", "slab": {"atoms": 42, "thickness_A": 21.5, "surface_cell": {"a": 6.62, "b": 9.73, "gamma": 107.2}}}, "values": {"mean_surface_energy_J_per_m2": 0.51, "ionisation_energy_eV": null, "electron_affinity_eV": null, "mean_tensile_surface_stress_averaged_over_directions_N_per_m": 0.5, "outer_atoms_move_out_from_slab_middle_A": [{"Sb": 0.13}, {"Cd": -0.98}]}, "ground_state": {"method": "r²SCAN+rVV10", "program": "dft", "energy_above_hull_meV_per_atom": 20, "magnetic_order": "none"}, "notes_on_the_results": {"notes": ["Once relaxed, the slab seems to have an electric field inside, which tilts its levels from one face to the other. So its levels are unreliable, and aren't given as values.", "Relaxing moves Cd atoms by up to 1.1 Å, so the values are of a face that has rearranged, and may no longer end as it was cut.", "The slab has next to no gap, because its faces have states of their own or charge passes between them. Moments or a larger reconstruction could open a gap and lower the energy.", "Another cut of this face gives 0.6 J/m², as the mean of its two sides.", "The remaining notes are on the crystal's structure and ground state.", "In r²SCAN+rVV10, a gap as narrow as this crystal's is often half the real one, or less."]}, "run_times": {"this_property": ["The learned potential PET-OMat, first guess at the structure, which DFT may not use (6 atoms): 10 s on 4 vCPUs (Intel Xeon).", "The learned potential PET-OMat, screening and relaxations of candidate slabs, 3 runs (at most 128 atoms): from 69 s (1 face) to 5.6 min (13 faces) on 16 vCPUs (AMD EPYC), summing to 8.2 min.", "r²SCAN+rVV10 single point, 29 runs: from 8 s (12 atoms, 96 k-points) to 16 min (84 atoms, 30 k-points, cell with vacuum) on 16 vCPUs, summing to 73 min.", "r²SCAN+rVV10 single point, 5 runs: from 34 s (6 atoms, 165 k-points) to 2.8 min (36 atoms, 18 k-points, cell with vacuum) on 4 vCPUs (Intel Xeon), summing to 6.2 min.", "r²SCAN+rVV10 single point (48 atoms, 12 k-points, cell with vacuum): 4 s on one H100 GPU.", "r²SCAN+rVV10 relaxation in a fixed cell, 11 runs (cell with vacuum): from 57 s (42 atoms, 12 k-points, 6 steps) to 24 min (84 atoms, 6 k-points, 16 steps) on 16 vCPUs, summing to 51 min.", "r²SCAN+rVV10 relaxation in a fixed cell, 2 runs (36 atoms, cell with vacuum): 5 s (10 k-points, 5 steps) and 8 s (12 k-points, 10 steps) on one H100 GPU.", "r²SCAN+rVV10 single point with band energies, 5 runs (cell with vacuum): from 91 s (48 atoms, 15 k-points, bands at 17 k-points) to 4.8 min (42 atoms, 15 k-points, bands at 17 k-points) on 16 vCPUs, summing to 17 min.", "r²SCAN+rVV10 single point with band energies (6 atoms, 6×6×6 k-mesh, bands at 1 k-point): 18 s on 4 vCPUs (Intel Xeon).", "HSE06 single point with band energies, 2 runs (6 atoms, 6×6×6 k-mesh): 51 s (bands at 4 k-points) and 67 s (bands at 3 k-points) on 16 vCPUs (AMD EPYC).", "HSE06 single point, 6 runs (cell with vacuum): from 55 s (30 atoms, 6 k-points) to 20 min (60 atoms, 6 k-points) on 16 vCPUs, summing to 39 min.", "Together these used 51 vCPU-hours and 17 s of an H100.", "These runs were for 6 cuts of its faces together."]}}